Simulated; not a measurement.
{"formula": "CoF2", "space_group": "Pbcn", "property": "electric field gradients and quadrupole couplings", "method": {"name": "r²SCAN+U (U = 2.3 eV on Co)", "program": "dft", "known_error": "In our tests on 74 crystals, none a known magnet or with a U, 83 quadrupole couplings lay typically 10% from the measured ones, but small ones can be far off, and in four salts with nearly degenerate d orbitals Fe's Mössbauer splittings were mostly 1.6 to 3 times too large."}, "notes": ["The gradients are for atoms at rest. Vzz is the tensor's principal value of largest size. A coupling is the size of eQVzz/h, for the isotope's tabulated quadrupole moment Q (Stone, IAEA, INDC(NDS)-0833, 2021).", "The gradients are those of the magnetic state, whose order, uneven filling of the orbitals or slight distortion can give a site a gradient or an asymmetry that the structure's symmetry forbids. Where it makes a site's atoms differ, the largest is given. An NQR line leaves out the hyperfine field of that order, which would split it.", "The remaining notes are on the crystal's structure and ground state.", "In our tests on five chlorides and bromides, the gap in r²SCAN with a U was up to 1.5 eV too narrow. We have tested no fluoride, whose gap may be several eV too narrow.", "r²SCAN+U can choose the wrong magnetic order, or give one to a crystal that really has none."], "caution": "The crystal's structure or ground state is in some doubt; see the notes after the results.", "values": {"sites": {"Co": {"Vzz_1e21_V_per_m2": 9.05, "asymmetry": 0.49, "Vzz_axis": "along a", "isotope": "59Co", "quadrupole_coupling_size_MHz": 91.9, "highest_NQR_line_MHz": 19.2}, "F": {"Vzz_1e21_V_per_m2": -7.49, "asymmetry": 0.6}}}, "structure": {"cell": {"a": 4.527, "b": 5.775, "c": 5.301}, "sites": [["Co", "4c", 0, 0.1446, 0.25], ["F", "8d", 0.2316, 0.1199, 0.5829]], "relaxed_in": "r²SCAN+U (U = 2.3 eV on Co)", "starting_structure": "a calculated one from the Alexandria database"}, "ground_state": {"method": "r²SCAN+U", "program": "dft", "energy_above_hull_meV_per_atom": 14, "magnetic_order": "antiferromagnetic"}, "notes_on_the_results": {"notes": ["By Löwdin's projections, Co's d orbitals hold 7.18 electrons, and dxy + dx²−y² − (dxz + dyz)/2 − dz² is +0.31, with z along the axis of Vzz. These counts move charge from anions to cations, so they compare only between sites with like neighbours, and to about 0.03 electron. A positive imbalance makes Vzz more positive, but uneven p orbitals, which aren't counted, often outweigh it.", "The remaining notes are on the crystal's structure and ground state.", "The crystal lies 14 meV per atom above another structure of this formula, a measured one (COD 2103614) in space group P4_2/mnm.", "The electrons with a U may settle in several states, and this is the lowest that a search found in this cell."]}, "run_times": {"this_property": ["r²SCAN+U single point with electric field gradients (12 atoms, 256 k-points, spin-polarised): 22 s on 16 vCPUs (AMD EPYC).", "r²SCAN+U single point (12 atoms, 256 k-points, spin-polarised): 27 s on 16 vCPUs (AMD EPYC).", "Together these used 13 vCPU-minutes."]}}